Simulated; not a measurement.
{"formula": "Mn2FeGaO6", "space_group": "P1", "property": "electronic permittivity and Born charges", "method": {"name": "HSE06 perturbation theory, with the ions held, on the structure from r²SCAN+U (U = 1.7 eV on Mn and 2.5 eV on Fe), in its magnetic order", "program": "dft", "known_error": "In our tests of HSE06 on 15 magnetic insulators, beside four in which it gave no value or didn't finish, the electronic permittivity was typically 6% from the measured one, and no crystal's mean error was much over 10%, except in two compounds of Eu, whose values were 20 and 51% too high."}, "notes": ["The indices and the reflectance, at normal incidence, hold well below the gap and above the vibrations, and the polarisability is by Clausius and Mossotti's relation. A single permittivity is a mean over directions, and the single index and the reflectance follow from the mean electronic permittivity. The principal indices are listed lowest first, and the birefringence is their spread.", "Tensors have x along a and y in the plane of a and b, and a Born tensor is that of the atom at its site's listed position, with a row for each direction of the field. An element's sites are numbered in the structure's order.", "The structure's stability wasn't tested in HSE06.", "The remaining notes are on the crystal's structure and ground state.", "In our tests on oxides, the gap in r²SCAN with a U missed measured ones by 0.5 eV on average, and was about as often too wide as too narrow.", "r²SCAN+U can choose the wrong magnetic order, or give one to a crystal that really has none."], "caution": "Some of these results are doubtful; see the notes after them.", "structure": {"cell": {"a": 5.02, "b": 5.072, "c": 5.347, "alpha": 64.99, "beta": 62.2, "gamma": 60.46}, "sites": [["Mn", "1a", 0, 0, 0], ["Mn", "1a", 0.4987, 0.4999, 0.4978], ["Fe", "1a", 0.7085, 0.7131, 0.8799], ["Ga", "1a", 0.1969, 0.2099, 0.3847], ["O", "1a", 0.1105, 0.4174, 0.685], ["O", "1a", 0.2822, 0.9218, 0.191], ["O", "1a", 0.3997, 0.7957, 0.7041], ["O", "1a", 0.592, 0.2897, 0.208], ["O", "1a", 0.807, 0.0916, 0.7152], ["O", "1a", 0.8877, 0.5823, 0.2224]], "relaxed_in": "r²SCAN+U (U = 1.7 eV on Mn and 2.5 eV on Fe)", "starting_structure": "a calculated one from the Alexandria database"}, "values": {"electronic_permittivity": 5.59, "refractive_index": 2.36, "principal_refractive_indices": [2.25, 2.388, 2.451], "birefringence": 0.201, "reflectance_below_the_gap": 0.164, "electronic_polarisability_Å3_per_formula_unit": 14.6, "electronic_permittivity_tensor": [[5.99, -0.06, -0.04], [-0.06, 5.3, 0.31], [-0.04, 0.31, 5.48]], "born_charges_e": [{"site": "Mn1", "mean": 3.37, "tensor": [[3.69, 0.04, 0.15], [-0.42, 3.13, 0.32], [0.04, 0.37, 3.27]]}, {"site": "Mn2", "mean": 3.41, "tensor": [[3.61, -0.05, -0.13], [0.29, 3.1, 0.27], [-0.22, 0.4, 3.53]]}, {"site": "Fe", "mean": 3.75, "tensor": [[4.13, -0.16, -0.51], [-0.21, 3.72, 0.08], [0.07, 0.28, 3.4]]}, {"site": "Ga", "mean": 3.51, "tensor": [[3.63, -0.12, 0.37], [0.34, 3.42, 0.01], [-0.05, 0.12, 3.48]]}, {"site": "O1", "mean": -2.45, "tensor": [[-2.75, 0.23, 0.83], [0.02, -2.36, -0.41], [1.11, -0.51, -2.25]]}, {"site": "O2", "mean": -2.34, "tensor": [[-2.69, 0.2, -0.59], [0.25, -2.06, -0.26], [-0.88, -0.43, -2.27]]}, {"site": "O3", "mean": -2.34, "tensor": [[-2.38, 0.15, -0.57], [0.06, -2.4, -0.57], [-0.62, -0.64, -2.23]]}, {"site": "O4", "mean": -2.27, "tensor": [[-1.94, -0.08, 0.47], [-0.02, -2.61, -0.58], [0.53, -0.58, -2.26]]}, {"site": "O5", "mean": -2.33, "tensor": [[-2.69, -0.47, -0.29], [-0.35, -2.08, 0.6], [-0.21, 0.52, -2.23]]}, {"site": "O6", "mean": -2.31, "tensor": [[-2.63, 0.25, 0.26], [0.06, -1.86, 0.55], [0.23, 0.46, -2.43]]}]}, "ground_state": {"method": "r²SCAN+U", "program": "dft", "energy_above_hull_meV_per_atom": 43, "magnetic_order": "ferrimagnetic"}, "notes_on_the_results": {"notes": ["Where the gap without exact exchange is narrow or closed, as it is here, HSE06's electronic permittivity can be far off."]}, "run_times": {"this_property": ["HSE06 single point (10 atoms, 100 k-points, spin-polarised): 2.8 min on 16 vCPUs (AMD EPYC).", "HSE06 DFPT permittivity and Born charges with their ground state (10 atoms, 100 k-points, further k-points of its own for the field's response, spin-polarised): 8.2 min on 32 vCPUs (Intel Xeon).", "Together these used 5.1 vCPU-hours."]}}